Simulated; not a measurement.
{"formula": "PTeSe3", "space_group": "P2_1/c", "property": "Bader charges", "method": {"name": "r²SCAN+rVV10, with Bader's analysis of the density", "program": "our DFT code", "known_error": "In our tests on over 100 crystals, our DFT code's and VASP's mean charges of an element differed by 0.01 e in the median, and by about 0.3 e at most, in perchlorates, where our DFT code's match a calculation with all the electrons."}, "notes": ["Sites are numbered by element in the order of the structure's list, and are given only where an element's atoms differ by 0.05 e or more.", "A Bader charge is not an oxidation state: in a salt it's usually smaller, and in an alloy it also counts how the atoms share the space.", "Our own script averages the atoms' charges, and gives any maximum of the density on a bond between two like atoms of a non-metal or metalloid to those atoms.", "The values leave out spin–orbit coupling.", "The remaining notes are on the crystal's structure and ground state.", "Without spin–orbit coupling, a narrow gap in r²SCAN+rVV10 of a compound of Sb, Te, Hg or Tl can be too wide as well as too narrow."], "structure": {"cell": {"a": 6.456, "b": 10.351, "c": 10.313, "beta": 121.79}, "sites": [["P", "4e", 0.0492, 0.081, 0.4502], ["Te", "4e", 0.2083, 0.1362, 0.1725], ["Se", "4e", 0.0915, 0.5013, 0.2862], ["Se", "4e", 0.1682, 0.7507, 0.0547], ["Se", "4e", 0.429, 0.1235, 0.5968]], "relaxed_in": "r²SCAN+rVV10", "starting_structure": "a calculated one from the Alexandria database"}, "values": {"mean_charges_e": {"P": 0.4, "Te": 0.43, "Se": -0.28}, "charges_of_unlike_sites_e": {"Se1": -0.25, "Se2": -0.25, "Se3": -0.33}, "mean_basin_volumes_Å3": {"P": 15.0, "Te": 34.3, "Se": 32.2}}, "ground_state": {"method": "r²SCAN+rVV10", "program": "our DFT code", "energy_above_hull_meV_per_atom": 65, "magnetic_order": "none"}, "run_times": {"this_property": ["Our DFT code, r²SCAN+rVV10 single point with Bader charges (20 atoms, 72 k-points): 25 s on 16 vCPUs (AMD EPYC)."]}}